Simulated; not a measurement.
{"formula": "Li4Sr3Si2N6", "space_group": "C2/m", "property": "Bader charges", "method": {"name": "r²SCAN, with Bader's analysis of the density", "program": "our DFT code", "known_error": "In our tests on over 100 crystals, our DFT code's and VASP's mean charges of an element differed by 0.01 e in the median, and by about 0.3 e at most, in perchlorates, where our DFT code's match a calculation with all the electrons."}, "notes": ["A Bader charge is not an oxidation state: in a salt it's usually smaller, and in an alloy it also counts how the atoms share the space.", "Our own script averages the atoms' charges, and gives any maximum of the density on a bond between two like atoms of a non-metal or metalloid to those atoms.", "The remaining notes are on the crystal's structure and ground state.", "The gap in r²SCAN is typically 20 to 30% too narrow, by our tests."], "structure": {"cell": {"a": 6.116, "b": 9.649, "c": 6.193, "beta": 89.73}, "sites": [["Li", "8j", 0.1382, 0.324, 0.1206], ["Sr", "2a", 0, 0, 0], ["Sr", "4h", 0, 0.1919, 0.5], ["Si", "4i", 0.39, 0, 0.3277], ["N", "4i", 0.3185, 0, 0.6212], ["N", "8j", 0.1991, 0.3499, 0.7956]], "relaxed_in": "r²SCAN", "starting_structure": "a calculated one from the Materials Project"}, "values": {"mean_charges_e": {"Li": 0.86, "Sr": 1.45, "Si": 3.07, "N": -2.32}, "mean_basin_volumes_Å3": {"Li": 3.1, "Sr": 17.0, "Si": 3.6, "N": 18.7}}, "ground_state": {"method": "r²SCAN", "program": "our DFT code", "energy_above_hull_meV_per_atom": 0, "magnetic_order": "none"}, "run_times": {"this_property": ["Our DFT code, r²SCAN single point with Bader charges (15 atoms, 192 k-points): 15 s on 4 vCPUs (AMD EPYC)."]}}